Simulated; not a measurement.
{"formula": "YCu3Al2", "space_group": "Cmmm", "property": "relaxed structure and formation energy", "method": {"name": "r²SCAN", "program": "dft", "known_error": "On alloys and other crystals with few anions or none in our tests, it missed measured formation enthalpies by 0.05 eV per atom and volumes by 1.5% on average. Its competing phases and elements may have used any of our builds. Put on one zero, their energies agreed within 0.13 meV per atom in nine of ten, but about one magnetic run in fifty ended in another state."}, "notes": ["A learned potential took the relaxation's first steps, and DFT finished it. No distortion of lower symmetry was looked for, except any that an order of spins or orbitals brings, so the crystal may be unstable against one.", "The hull is built from a list of measured and predicted phases of these elements, in the same method. Most of those were relaxed by a learned potential and then loosely by DFT, which in a few left the potential's cell as it was.", "In our tests the cohesive energies of 22 transition metals missed by 0.4 eV per atom on average, and a compound carries its elements' errors in proportion.", "The states at the Fermi level are averaged over about 0.1 eV.", "A label such as Cu1 counts that element's sites, in the structure's order.", "The formation energy is relative to hcp Y (ferromagnetic in r²SCAN, unlike the real metal; the moments lower that metal by about 40 meV per Y atom), fcc Cu and fcc Al.", "Our list of phases has no other structure of this formula, so none was compared."], "structure": {"cell": {"a": 5.237, "b": 8.747, "c": 4.103}, "sites": [["Y", "2a", 0, 0, 0], ["Cu", "2c", 0.5, 0, 0.5], ["Cu", "4i", 0, 0.3371, 0], ["Al", "4f", 0.25, 0.25, 0.5]], "relaxed_in": "r²SCAN", "before_relaxation": {"source": "a guess, made by putting other elements into another crystal's structure, and relaxing or resizing it with learned potentials", "space_group": "Cmmm", "cell": {"a": 5.239, "b": 8.749, "c": 4.101}, "sites": [["Y", "2a", 0, 0, 0], ["Cu", "2c", 0.5, 0, 0.5], ["Cu", "4i", 0, 0.3365, 0], ["Al", "4f", 0.25, 0.25, 0.5]]}}, "values": {"formation_energy_eV_per_atom": -0.446, "energy_above_hull_meV_per_atom": 0, "cohesive_energy_eV_per_atom": 4.28, "band_gap_eV": 0.0, "states_at_fermi_level_per_eV_per_atom": 0.38, "unenhanced_sommerfeld_coefficient_mJ_per_K2_per_mol_of_atoms": 0.88, "density_g_per_cm3": 5.89, "volume_Å3_per_atom": 15.66, "magnetic_order": "none", "dimensions_of_bonding": 3, "is_polar": false, "nearest_neighbours_Å": {"Cu–Cu": 2.5, "Cu–Al": 2.55, "Y–Cu": 2.95}, "neighbours": {"Y": "10 Cu (2 at 2.95, 4 at 2.98 and 4 at 3.33 Å) and 8 Al at 3.27 Å", "Cu1": "4 Cu at 2.50 Å, 4 Al at 2.55 Å and 4 Y at 3.33 Å [icosahedron]", "Cu2": "5 Cu (2 at 2.50, 1 at 2.85 and 2 at 3.03 Å), 4 Al at 2.55 Å and 3 Y (1 at 2.95 and 2 at 2.98 Å)", "Al": "6 Cu at 2.55 Å, 2 Al at 2.62 Å and 4 Y at 3.27 Å [icosahedron]"}, "lowest_mixture_of_other_formulas": [{"formula": "Y2Cu5Al5", "space_group": "Pmmm", "share_of_atoms": 0.5, "formation_energy_eV_per_atom": -0.481, "structure_is_from": "Alexandria"}, {"formula": "Y2Cu7Al3", "space_group": "P2/m", "share_of_atoms": 0.5, "formation_energy_eV_per_atom": -0.389, "structure_is_by_analogy": true}], "energy_above_that_mixture_meV_per_atom": -11}, "notes_on_the_results": {"notes": ["The relaxed crystal is itself among the listed phases, one built by analogy with a form of CeCu₃Al₂.", "No lower state came from starting with parallel spins."]}, "run_times": {"relaxation_and_ground_state": ["The learned potential PET-MAD, first guess at the structure, which DFT may not use (6 atoms): 15 s on 4 vCPUs (AMD EPYC).", "r²SCAN single point, 5 runs (6 atoms): from 6 s (90 k-points, spin-polarised) to 13 s (320 k-points, spin-polarised, light settings) on 4 vCPUs (AMD EPYC), summing to 51 s.", "r²SCAN relaxation (6 atoms, 420 k-points, 4 steps): 10 s on 4 vCPUs (AMD EPYC).", "r²SCAN relaxation (6 atoms, 1,000 k-points, 4 steps): 12 s on 16 vCPUs (AMD EPYC).", "r²SCAN single point with band energies (6 atoms, 504 k-points, bands at 362 k-points): 8 s on 16 vCPUs (AMD EPYC).", "Together these used 10 vCPU-minutes."]}}